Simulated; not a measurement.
{"fragment": "CH3C(C)O", "formula": "C3H3O", "face": "MnP-type RhSi(011)", "about": "Part of a network of reactions for the thermal atomic layer deposition of RhSi on itself. The slab was cut from the crystal at rev-vdW-DF2's lattice (a = 5.570, b = 3.107, c = 6.393 Å), and is 7.0 Å thick, with its lowest 50% of atoms held and Si outermost. In rev-vdW-DF2 it had the lowest surface energy of 38 endings of 9 low-index faces that aren't polar, each in its smallest cell, at chemical potentials midway between those of the film's equilibria with its two neighbouring solids. In rev-vdW-DF2's tests of this slab with Cl, CO and an adatom, a finer k-mesh than the energies' moved an energy of adsorption by up to 0.02 eV (1.2%), and more held layers by 0.05 eV (3.8%), where the percentages are of those energies' mean size. The film is taken to be this form of the crystal, though it may grow in another, or be amorphous.", "method": "Plane-wave PAW DFT. rev-vdW-DF2 made the structures and vibrations, from starts that learned potentials proposed, and r²SCAN+rVV10, optB88-vdW and RPBE are single points on those structures. optB88-vdW is close kin to rev-vdW-DF2, so their agreement shows little, and RPBE has no dispersion, so it binds large fragments too weakly. A star marks what is adsorbed. Each fragment is alone in its cell on a clean face, where a film that grows is crowded and rough. Energies are electronic, with no zero-point energy unless they say so. The slab is Rh48Si48, with its lowest 48 atoms held, in a cell of 1.58 nm² by 25 Å, with a dipole correction. Its k-mesh is 2×2 shifted for structures and 2×2 shifted for energies, which are extrapolated from a Gaussian smearing of 0.2 eV. Each energy had a search for lower electronic states. rev-vdW-DF2's also tested for a magnet, and the other methods have spin only where it found one. Free molecules and solids were relaxed in rev-vdW-DF2 too, in cells and meshes of their own, and each method has one cutoff for them and the slab. Atoms count as bonded within 1.22 times the sum of their covalent radii plus 0.1 Å, and hollows of different stacking aren't told apart. Wavenumbers are with the slab held still, so by the reduced mass the stretch of a bond to one of its atoms is too low, by up to about half where that atom is much the lighter.", "search": "The learned potential PET-MAD relaxed 112 starts, which were made by docking it at random sites. It then tried 64 changes to the lowest. Another learned potential relaxed 144 more starts. DFT relaxed 5 of the proposed structures.", "known_errors": ["Against 9 binding energies of H, O and small molecules on Ru, Rh and Ir, derived from measurements, the mean absolute error was 0.33 eV (29% of the mean size) in rev-vdW-DF2, 0.49 (43%) in r²SCAN+rVV10, 0.33 (29%) in optB88-vdW and 0.29 (25%) in RPBE. In rev-vdW-DF2, all of them were too strong. RPBE's error is mostly that of NH₃ and two alkanes, which it binds too weakly or not at all. In rev-vdW-DF2, 7 differences between them of over 0.2 eV (0.61 on average) were 25% off, and 100% had the right sign. So rev-vdW-DF2 missed our pass mark (0.2 eV and 25%, with differences under 50% off and 85% right in sign). Trends between faces are barely tested. No measured case had a halogen, a precursor or a large ligand, or was on Mo or a compound.", "A random 75 early fragments were searched again, about three times as hard and from another seed. In rev-vdW-DF2 that found a state over 0.1 eV lower (3% of a mean formation energy) in 6 of them, by at most 0.8 eV. The larger ones among them had had about 50 to 65 starts on PET-MAD, where later ones have 112."], "first_starts_that_became_something_else_on_PET-MAD": {"cyclo[C(CH3)CO]*": 1, "CH3CCO*": 1}, "formation_energy_eV": {"reaction": "3 CH4(g) + H2O(g) → CH3C(C)O* + 5.5 H2(g)", "rev-vdW-DF2": 3.12, "r²SCAN+rVV10": 3.43, "optB88-vdW": 3.06, "RPBE": 4.18, "range": "1.12 eV, 32% of their mean size (0.37 eV without RPBE)", "signs": "agree"}, "in_rev-vdW-DF2": {"bonded": "C to 2 Rh and 1 Si; O to 1 Si", "bonds_to_the_slab_Å": {"C1–Si(s)": [1.77], "C1–Rh(s)": [2.15, 2.36], "O7–Si(s)": [1.74]}, "own_bonds_Å": {"C1–C2": 1.38, "C2–C3": 1.49, "C3–H4": 1.09, "C3–H5": 1.1, "C3–H6": 1.1, "C2–O7": 1.35}, "bader_charge_e": -1.64, "bader_charges_e": {"C1": -1.06, "C2": 0.57, "C3": 0.04, "H4": 0.03, "H5": 0.04, "H6": 0.04, "O7": -1.3}, "work_function_eV": {"clean": 4.84, "with_it": 4.58}, "d_band_centre_of_the_bonded_atoms_when_clean_eV": -2.06, "largest_move_of_a_slab_atom_Å": 0.33, "poses_and_their_eV_above_it_on_the_structures_mesh": [["C to 2 Rh and 1 Si; O to 1 Si", 0.0], ["C to 2 Rh and 1 Si; O to 1 Si", 0.14]], "structure_Å": "C1 0.00 0.00 1.05; C2 -0.09 0.93 2.07; C3 -0.68 0.70 3.41; H4 -1.12 -0.30 3.48; H5 0.11 0.80 4.18; H6 -1.44 1.46 3.63; O7 0.44 2.16 1.88; Rh(s) 1.15 0.10 -0.76; Rh(s) -1.40 1.01 -0.56; Si(s) -0.85 -1.33 0.23; Si(s) 0.65 2.33 0.17"}, "run_times": ["a search for a fragment's poses with the learned potential PET-MAD (103 atoms): 585 s on 16 vCPUs (AMD EPYC).", "relaxations with a learned potential, and not DFT (103 atoms): 37 s on one shared H100.", "rev-vdW-DF2 relaxation of a slab, 6 runs (96 to 103 atoms): 34 to 370 s each on 16 vCPUs (AMD EPYC).", "rev-vdW-DF2 single point on a slab, with a search for lower electronic states, 3 runs (96 to 103 atoms): 30 to 261 s each on 16 vCPUs (AMD EPYC).", "r²SCAN+rVV10 single point on a slab, with a search for lower electronic states, 2 runs (96 to 103 atoms): 138 to 248 s each on 16 vCPUs (AMD EPYC).", "optB88-vdW single point on a slab, with a search for lower electronic states, 2 runs (96 to 103 atoms): 26 to 37 s each on 16 vCPUs (AMD EPYC).", "RPBE single point on a slab, with a search for lower electronic states, 2 runs (96 to 103 atoms): 19 to 32 s each on 16 vCPUs (AMD EPYC).", "rev-vdW-DF2 force constants of an adsorbate by finite differences in the DFT code, 2 runs (103 atoms): 511 to 552 s each on 16 vCPUs (AMD EPYC)."]}